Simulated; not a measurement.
{"formula": "Mo", "space_group": "Im-3m", "property": "lattice thermal conductivity", "of": {"temperature_K": 300}, "method": {"name": "the phonons' Boltzmann equation with three-phonon, four-phonon and isotope scattering but none by electrons, and wave-like tunnelling between branches, on forces from r²SCAN", "program": "The DFT code, phono3py 4.13 and FourPhonon 1.3, with our own scripts for the force constants", "known_error": "In our test on six metals, against the lattice's part in published calculations that have the electrons' scattering, three came within 15% and three were about 2 to 4 times too high, and four carbides and nitrides that we checked for their high values were 4 to 9 times too high."}, "notes": ["The conductivity is a mean over directions, for the perfect lattice as it is at 0 K, whether or not that survives to this temperature.", "The force constants were fitted to the forces in 66 randomly displaced supercells.", "In r²SCAN the crystal has no gap, or one of under 0.1 eV. Heat that electrons carry, which is most of a good metal's, is left out, and so is their scattering of phonons. In our test, InAs, InSb and black phosphorus, whose calculated gaps are under 0.1 eV, came within 13% of their measured conductivities. Cu, TiC and θ-TaN came within 15% of the lattice's part in published calculations that have that scattering, but W was 4 times as high. Al was about 2 to 3.5 times as high as published even without it.", "The strongest bonds set the cubic forces' share, which says little of a loosely held atom.", "The carriers' medians are weighted by the heat that each mode carries, and that of the free path needn't be the product of the other two. These medians follow whichever modes still carry the heat, so more scattering can raise them.", "Branches are counted from the lowest at each wavevector.", "The phonons' mesh has 29,791 wavevectors, and a listed mode's share of the heat is that of all its equivalent wavevectors together. The modes nearest Γ also stand for the longer waves that the mesh misses, so their shares, and those of the lowest frequencies, depend on the mesh.", "The grains' walls are taken to scatter every phonon.", "The heat capacity and the diffusivity too are the vibrations' alone.", "The supercells' electrons are smeared by 0.2 eV, which weakens any anomaly that comes from the Fermi surface.", "Wavevectors q are in the reciprocal axes of the conventional cell."], "caution": "Some of these results are doubtful; see the notes after them.", "structure": {"cell": {"a": 3.151}, "sites": [["Mo", "2a", 0, 0, 0]], "relaxed_in": "r²SCAN", "starting_structure": "a measured one from the Crystallography Open Database"}, "values": {"conductivity_W_per_m_K": 91, "isotopically_pure_conductivity_W_per_m_K": 320, "conductivity_in_100_nm_grains_W_per_m_K": 45, "lattice_thermal_diffusivity_mm2_per_s": 37, "isochoric_heat_capacity_MJ_per_m3_K": 2.46, "heat_carriers": {"median_free_path_nm": 100, "median_speed_km_per_s": 3.0, "median_lifetime_ps": 26, "percent_of_heat_capacity_that_carries_half_the_heat": 8.9}, "frequency_below_which_heat_is_carried_cm-1": {"50%": 138, "90%": 208}, "percent_of_heat_by_frequency_cm-1": {"0 to 25": 2, "25 to 50": 6, "50 to 75": 5, "75 to 100": 9, "100 to 125": 16, "125 to 150": 21, "150 to 175": 16, "175 to 200": 13, "200 to 225": 8, "over 225": 5}, "percent_of_heat_by_branch": {"1": 39, "2": 30, "3": 31}, "modes_that_carry_the_most_heat": [{"branch": 3, "at": "q = (1/31, 1/31, 0)", "equivalent_wavevectors": 12, "frequency_cm-1": 31, "speed_km_per_s": 6.4, "lifetime_ps": 320, "percent_of_heat": 2.6}, {"branch": 1, "at": "q = (1/31, 1/31, 0)", "equivalent_wavevectors": 12, "frequency_cm-1": 16, "speed_km_per_s": 3.3, "lifetime_ps": 480, "percent_of_heat": 1.0}, {"branch": 3, "at": "q = (2/31, 1/31, 1/31)", "equivalent_wavevectors": 24, "frequency_cm-1": 53, "speed_km_per_s": 6.4, "lifetime_ps": 66, "percent_of_heat": 0.8}, {"branch": 3, "at": "q = (5/31, 2/31, 1/31)", "equivalent_wavevectors": 48, "frequency_cm-1": 120, "speed_km_per_s": 6.0, "lifetime_ps": 40, "percent_of_heat": 0.8}, {"branch": 3, "at": "q = (3/31, 2/31, 1/31)", "equivalent_wavevectors": 48, "frequency_cm-1": 81, "speed_km_per_s": 6.2, "lifetime_ps": 38, "percent_of_heat": 0.8}, {"branch": 3, "at": "q = (4/31, 3/31, 1/31)", "equivalent_wavevectors": 48, "frequency_cm-1": 109, "speed_km_per_s": 5.9, "lifetime_ps": 38, "percent_of_heat": 0.7}, {"branch": 2, "at": "q = (1/31, 1/31, 0)", "equivalent_wavevectors": 12, "frequency_cm-1": 19, "speed_km_per_s": 4.0, "lifetime_ps": 220, "percent_of_heat": 0.7}, {"branch": 3, "at": "q = (6/31, 3/31, 1/31)", "equivalent_wavevectors": 48, "frequency_cm-1": 144, "speed_km_per_s": 5.5, "lifetime_ps": 40, "percent_of_heat": 0.7}], "heat_capacity_weighted_anharmonic_linewidth_percent_of_frequency": 0.079, "cubic_forces_at_classical_thermal_displacements_percent_of_harmonic": 9, "four_phonon_percent_of_heat_carrying_phonons_scattering": 6, "tunnelling_percent_of_conductivity": 0}, "measured": ["Measured: thermal conductivity 146 W/(m K) (bcc, 293 K).", "Measured: thermal conductivity 138 W/(m K) (99.9% purity).", "Measured: thermal conductivity 145 W/(m K) (290 K)."], "ground_state": {"method": "r²SCAN", "program": "dft", "energy_above_hull_meV_per_atom": 0, "magnetic_order": "none"}, "notes_on_the_results": {"notes": ["Its phonons live so long that scattering by electrons, which is left out, may well dominate. So the conductivity may be several times too high, and fall too fast with temperature.", "The conductivity would be 8% higher without four-phonon scattering, and 14% lower in the relaxation-time approximation.", "Our own correction for the longest sound waves, which phono3py's mesh samples poorly, gives 2% of the conductivity.", "A separate calculation of its harmonic spectrum, by frozen waves, found no imaginary mode at its own wavevectors."]}, "run_times": {"this_property": ["Drawing of randomly displaced supercells: 1 s on 4 vCPUs (AMD EPYC).", "r²SCAN single point, 66 runs: from 10 s (21 atoms, 48 k-points) to 1.7 min (30 atoms, 120 k-points) on 16 vCPUs, summing to 31 min.", "r²SCAN single point, 4 runs: from 36 s (16 atoms, 72 k-points) to 41 s (20 atoms, 48 k-points) on 4 vCPUs (AMD EPYC), summing to 2.5 min.", "phono3py and FourPhonon, phonon Boltzmann transport with three-phonon scattering and randomly sampled four-phonon processes, after a fit of force constants to given forces (1 atom, 29,791 three-phonon q-points): 11 min on 16 vCPUs (Intel Xeon).", "Together these used 11 vCPU-hours."]}}